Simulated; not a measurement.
{"formula": "MoTeSe", "space_group": "P6_3mc", "property": "band gap", "method": {"name": "HSE06, without phonons or spin–orbit coupling, but for the values that name the coupling", "program": "dft", "known_error": "In our tests on 150 semiconductors to which it gave 1 to 4 eV, HSE06 missed the measured gap by 0.3 eV on average, and was up to about 1 eV too narrow in ionic ones."}, "notes": ["HSE06's band edges were sought on its k-mesh, at points where the ground state's bands lie at or near their edges, and where its own levels pointed to a narrower gap. So a place that symmetry doesn't fix is usually taken from those bands, and is only rough.", "The change that spin–orbit coupling makes to the gap is from HSE06 made self-consistent with it.", "Coordinates of k are in the reciprocal axes of the conventional cell."], "values": {"band_gap_eV": 1.15, "gap_type": "indirect", "valence_top_at": "Γ", "conduction_bottom_at": "near k = (0.19, 0.19, 0)", "least_direct_gap_eV": 1.63, "least_direct_gap_at": "K", "band_gap_with_spin_orbit_eV": 1.12, "least_direct_gap_with_spin_orbit_eV": 1.5}, "structure": {"cell": {"a": 3.422, "c": 13.589}, "sites": [["Mo", "2b", "1/3", "2/3", 0], ["Te", "2b", "1/3", "2/3", 0.3635], ["Se", "2b", "1/3", "2/3", 0.6179]], "relaxed_in": "r²SCAN+rVV10", "starting_structure": "a calculated one from the Open Quantum Materials Database"}, "ground_state": {"method": "r²SCAN+rVV10", "program": "dft", "energy_above_hull_meV_per_atom": 24, "band_gap_eV": 0.8, "band_gap_with_spin_orbit_eV": 0.79, "magnetic_order": "none"}, "run_times": {"this_property": ["HSE06 single point with band energies, 2 runs (6 atoms): 14 s (50 k-points, bands at 2 k-points) and 30 s (128 k-points, bands at 4 k-points) on 16 vCPUs (AMD EPYC).", "HSE06 single point (6 atoms, 128 k-points): 22 s on 16 vCPUs (AMD EPYC).", "HSE06+SOC single point with band energies (6 atoms, 50 k-points, bands at 2 k-points): 86 s on 16 vCPUs (AMD EPYC).", "Together these used 41 vCPU-minutes."]}}